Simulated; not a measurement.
{"formula": "ScCu4Ga2", "space_group": "R-3m", "property": "electric field gradients and quadrupole couplings", "method": {"name": "r²SCAN", "program": "dft", "known_error": "In our tests on 74 crystals, 83 quadrupole couplings of various elements lay typically 10% from the measured ones, and within 25% four times in five, though small ones can be far off."}, "notes": ["The gradients are for atoms at rest. Vzz is the tensor's principal value of largest size. A coupling is the size of eQVzz/h, for the isotope's tabulated quadrupole moment Q (Stone, IAEA, INDC(NDS)-0833, 2021). A site's number counts its element's sites in the structure's order."], "caution": "Some of these results are doubtful; see the notes after them.", "values": {"sites": {"Sc": {"Vzz_1e21_V_per_m2": -1.73, "asymmetry": 0.0, "isotope": "45Sc", "quadrupole_coupling_size_MHz": 9.19, "highest_NQR_line_MHz": 1.97}, "Cu1": {"Vzz_1e21_V_per_m2": 2.29, "asymmetry": 0.0, "Vzz_axis": "along c (towards a neighbouring Ga)", "isotope": "63Cu", "quadrupole_coupling_size_MHz": 12.2, "highest_NQR_line_MHz": 6.08}, "Cu2": {"Vzz_1e21_V_per_m2": 0.97, "asymmetry": 0.0, "Vzz_axis": "along c (towards a neighbouring Cu)", "isotope": "63Cu", "quadrupole_coupling_size_MHz": 5.15, "highest_NQR_line_MHz": 2.58}, "Ga": {"Vzz_1e21_V_per_m2": 1.36, "asymmetry": 0.0, "isotope": "69Ga", "quadrupole_coupling_size_MHz": 5.62, "highest_NQR_line_MHz": 2.81}}}, "structure": {"cell": {"a": 4.079, "c": 20.987}, "sites": [["Sc", "3a", 0, 0, 0], ["Cu", "6c", 0, 0, 0.1395], ["Cu", "6c", 0, 0, 0.438], ["Ga", "6c", 0, 0, 0.257]], "relaxed_in": "r²SCAN", "starting_structure": "a calculated one from the Alexandria database"}, "ground_state": {"method": "r²SCAN", "program": "dft", "energy_above_hull_meV_per_atom": 74, "magnetic_order": "none"}, "notes_on_the_results": {"notes": ["By Löwdin's projections, Cu1's d orbitals hold 9.74 electrons, and dxy + dx²−y² − (dxz + dyz)/2 − dz² is +0.03, with z along the axis of Vzz; Cu2's d orbitals hold 9.73 electrons, and dxy + dx²−y² − (dxz + dyz)/2 − dz² is −0.04, with z along the axis of Vzz. These counts move charge from anions to cations, so they compare only between sites with like neighbours, and to about 0.03 electron. A positive imbalance makes Vzz more positive, but uneven p orbitals, which aren't counted, often outweigh it.", "At Sc and Ga, a coarser mesh of k-points may change the gradient by up to a quarter, or by 0.04 × 10²¹ V/m² where it is small."]}, "run_times": {"this_property": ["r²SCAN single point with electric field gradients (7 atoms, 4,000 k-points): 20 s on 16 vCPUs (AMD EPYC).", "r²SCAN single point with electric field gradients (7 atoms, 2,048 k-points): 42 s on 4 vCPUs (AMD EPYC).", "r²SCAN single point (7 atoms, 864 k-points): 22 s on 4 vCPUs (AMD EPYC).", "Together these used 9.6 vCPU-minutes."]}}